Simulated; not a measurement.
{"formula": "DyAl3(BO3)4", "space_group": "R32", "property": "elastic stiffness", "method": {"name": "r²SCAN, from the stresses under strains of about 1% with the atoms relaxed, at 0 K", "program": "our DFT code", "known_error": "In our tests of r²SCAN on semiconductors and insulators without moments, the bulk modulus was typically 6% from the measured one (167 crystals), and the shear modulus 4%, mostly too high (57)."}, "notes": ["The constants are the independent ones, in Voigt's notation, with x along a and y in the plane of a and b.", "The first three moduli are a polycrystal's, as Hill's means of Reuss's and Voigt's bounds, and they give the sound speeds and the Debye temperature. The hydrostatic bulk modulus is a single crystal's, in the limit of zero pressure. The minimum conductivity is Cahill's estimate of what vibrations alone would carry in the same solid fully disordered, at high temperature, and isn't the crystal's.", "An elastically stable crystal can still have unstable vibrations.", "With 4f held in the core, any softening from those electrons' order or their response to a strain is left out. In our tests on 19 such crystals of trivalent lanthanides, eight of them elements, the bulk modulus was typically 4% from the measured one.", "The remaining notes are on the crystal's structure and ground state.", "Dy is calculated as trivalent, with its 4f electrons held in the core, so their moment and levels are left out. Its PAW file is pslibrary's, regenerated with an added f projector that was set by agreement with VASP.", "The gap in r²SCAN is usually too narrow, but the 4f levels that are left out, above all Pr's and Tb's, can really lie inside a wide gap, and make the real one narrower still."], "structure": {"cell": {"a": 9.283, "c": 7.219}, "sites": [["Dy", "3a", 0, 0, 0], ["Al", "9d", 0.5557, 0, 0], ["B", "3b", 0, 0, 0.5], ["B", "9e", 0.4431, 0, 0.5], ["O", "9e", 0.5914, 0, 0.5], ["O", "9e", 0.8512, 0, 0.5], ["O", "18f", 0.0331, 0.2169, 0.1879]], "relaxed_in": "r²SCAN", "starting_structure": "a measured one from the Crystallography Open Database"}, "values": {"bulk_modulus_GPa": 207, "shear_modulus_GPa": 91.5, "young_modulus_GPa": 239, "poisson_ratio": 0.31, "elastically_stable": true, "elastic_constants_GPa": {"C11": 420, "C12": 214, "C13": 99.8, "C33": 277, "C44": 75.5, "C14": 25.7}, "density_g_per_cm3": 4.43, "hydrostatic_bulk_modulus_GPa": 197, "bulk_modulus_bounds_GPa": [197, 216], "shear_modulus_bounds_GPa": [85.4, 97.6], "universal_anisotropy_index": 0.81, "bulk_over_shear_modulus": 2.26, "young_moduli_along_x_y_z_GPa": [282, 282, 246], "linear_compressibilities_along_x_y_z_per_TPa": [1.14, 1.14, 2.79], "longitudinal_sound_speed_km_per_s": 8.62, "transverse_sound_speed_km_per_s": 4.55, "mean_sound_speed_km_per_s": 5.08, "debye_temperature_K": 728, "minimum_lattice_thermal_conductivity_W_per_m_K": 2.3}, "ground_state": {"method": "r²SCAN", "program": "our DFT code", "energy_above_hull_meV_per_atom": 0, "magnetic_order_without_4f_moments": "none"}, "run_times": {"this_property": ["Our DFT code, r²SCAN relaxation in a fixed cell for the elastic constants, 5 runs (20 atoms, 100 k-points): from 7 s (1 step) to 20 s (4 steps) on 16 vCPUs (AMD EPYC), summing to 84 s."]}}